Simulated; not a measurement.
{"material": "amorphous La₀.₅Mg₀.₅O₀.₉₁N₀.₂₃ on GaN", "family": "amorphous insulators on GaN and silicon carbide", "design": {"channel": "GaN", "host": "La", "guest": "Mg", "share": 0.5, "nitrogen": 0.2}, "what": "one cell of amorphous La₀.₅Mg₀.₅O₀.₉₁N₀.₂₃", "formula": "La25Mg25N11O46", "method": "Quenched from the melt with the learned potential PET-MAD, which also gave the vibrations, and relaxed with its cell in r²SCAN (our DFT code). The gap with vibrations is from one snapshot, so its difference from the gap at rest is noisy. A gap is at Γ. It passes over one filled level for every 20 anions, and up to as many empty ones that are spread over fewer than ten atoms. The optical permittivity is from r²SCAN in VASP.", "check_against_measurements": {"summary": "Barriers for holes were compared with 18 photoemission values from three groups, mostly of simple oxides on GaN. A change of insulator within one group's values was 0.63 eV off, against 1.03 eV for predicting no change, but among the metal oxides alone it was hardly better than predicting no change. Barriers for electrons failed the same check (1.6 eV off, no better than no change), and oxynitrides, the interface's own dipole and the other properties are unchecked.", "properties": {"barrier for holes": {"bar": "missed, with an error in a change of 0.63 eV, where 0.5 was allowed and predicting no change gives 1.03", "least_change_taken_as_resolved": "0.65 eV"}}, "failed": {"barrier for electrons": "an error in a change of 1.63 eV, against a bar of 0.50 and 1.60 for predicting no change"}}, "known_limit": "Against 12 measured cases on GaN and SiC, ten of this method's conduction edges were within about 0.8 eV, as often high as low. MgO's was about 3 eV too low, and that of an oxide of Al and Ti 1.5 eV too high. So a change in the barrier for electrons between insulators was no better than predicting none.", "caveats": ["By our own rule, a cell is partly crystallised if its cations' strongest Bragg peak is over half a perfect crystal's. Glassy ones have 0.15 to 0.4 of it, and some lie between.", "The hybrid's gaps of these glasses can miss those of real films by about 2 eV either way. Silica's is 9.9 eV against a measured 8.9 (Afanas'ev and Stesmans, 2000), and MgO's barriers on GaN are 2.3 eV for holes and 0.1 for electrons, against a measured 1.2 and 2.8 (Supardan and colleagues, 2019)."], "quench_ps": 14.1, "partly_crystallised": false, "density_g_cm3": 4.824, "optical_permittivity_zz": 4.158, "gap_ev": {"r2scan": 2.457, "hse06": 3.212, "dielectric_dependent_pbe0": 3.858, "dielectric_dependent_pbe0_with_vibrations": 3.534}, "cations": {"La": {"anions_around": 6.08, "median_bond_angstrom": 2.491}, "Mg": {"anions_around": 4.12, "median_bond_angstrom": 2.015}}, "largest_force_left_ev_angstrom": 0.051, "structure_from_learned_potential": {"lattice_angstrom": [[11.962, 0.0, 0.0], [0.0, 11.962, 0.0], [0.0, 0.0, 11.962]], "sites_fractional": [["O", 0.3597, 0.3674, 0.3949], ["O", 0.0087, 0.4173, 0.9478], ["O", 0.6988, 0.8735, 0.3325], ["Mg", 0.4835, 0.4958, 0.7154], ["O", 0.134, 0.5057, 0.7548], ["O", 0.2157, 0.2511, 0.859], ["Mg", 0.6755, 0.0553, 0.2521], ["Mg", 0.833, 0.4555, 0.4981], ["La", 0.0715, 0.1079, 0.8297], ["O", 0.4757, 0.3642, 0.6219], ["La", 0.2765, 0.9836, 0.571], ["O", 0.2741, 0.0238, 0.9267], ["N", 0.8972, 0.3052, 0.4426], ["Mg", 0.3697, 0.3815, 0.0352], ["Mg", 0.5713, 0.5287, 0.9164], ["O", 0.5148, 0.6812, 0.3623], ["La", 0.4538, 0.6301, 0.1838], ["Mg", 0.2041, 0.4081, 0.3511], ["O", 0.3581, 0.5742, 0.637], ["O", 0.2628, 0.667, 0.2175], ["La", 0.8814, 0.7862, 0.0062], ["La", 0.7048, 0.6645, 0.3919], ["La", 0.565, 0.103, 0.5572], ["Mg", 0.0034, 0.2234, 0.3392], ["N", 0.0088, 0.7613, 0.3507], ["N", 0.4405, 0.4242, 0.871], ["La", 0.48, 0.251, 0.2714], ["O", 0.3174, 0.8184, 0.4733], ["O", 0.5053, 0.41, 0.1305], ["N", 0.0799, 0.711, 0.6113], ["La", 0.1566, 0.8173, 0.0987], ["O", 0.9406, 0.6722, 0.836], ["O", 0.974, 0.2304, 0.7105], ["O", 0.9047, 0.4738, 0.6532], ["Mg", 0.0, 0.5938, 0.7086], ["N", 0.0252, 0.6642, 0.0938], ["La", 0.4417, 0.9988, 0.0709], ["N", 0.5105, 0.0602, 0.2384], ["O", 0.2554, 0.3018, 0.6173], ["La", 0.2203, 0.0975, 0.2641], ["N", 0.2332, 0.4853, 0.0098], ["O", 0.713, 0.4483, 0.8976], ["O", 0.8048, 0.1979, 0.9447], ["Mg", 0.7244, 0.9201, 0.4856], ["La", 0.3303, 0.605, 0.8859], ["La", 0.3883, 0.2588, 0.7707], ["La", 0.8821, 0.1165, 0.5628], ["O", 0.9914, 0.9202, 0.1106], ["Mg", 0.9537, 0.7701, 0.5111], ["O", 0.0965, 0.4462, 0.2374], ["Mg", 0.3387, 0.4343, 0.5462], ["O", 0.2871, 0.9362, 0.1975], ["La", 0.8698, 0.3552, 0.8366], ["Mg", 0.7508, 0.2423, 0.3629], ["O", 0.116, 0.0106, 0.6747], ["O", 0.0811, 0.1804, 0.0381], ["Mg", 0.6751, 0.84, 0.1738], ["Mg", 0.1601, 0.4006, 0.8794], ["N", 0.557, 0.6428, 0.7647], ["O", 0.0253, 0.0724, 0.2986], ["Mg", 0.1591, 0.5612, 0.1417], ["Mg", 0.2383, 0.1681, 0.9989], ["La", 0.6765, 0.0364, 0.8842], ["La", 0.9112, 0.9157, 0.2965], ["O", 0.7035, 0.2174, 0.2054], ["O", 0.9674, 0.9356, 0.8529], ["O", 0.8612, 0.5446, 0.3478], ["O", 0.7942, 0.7308, 0.177], ["Mg", 0.9311, 0.6552, 0.2366], ["O", 0.9435, 0.286, 0.1969], ["La", 0.9058, 0.1183, 0.101], ["Mg", 0.5707, 0.766, 0.8899], ["O", 0.5575, 0.9132, 0.5228], ["O", 0.7844, 0.7482, 0.5666], ["Mg", 0.582, 0.3982, 0.5097], ["O", 0.1461, 0.2624, 0.4041], ["N", 0.6809, 0.5249, 0.5372], ["O", 0.5142, 0.8193, 0.1585], ["Mg", 0.292, 0.2359, 0.4743], ["Mg", 0.199, 0.5891, 0.63], ["O", 0.7271, 0.8242, 0.8697], ["N", 0.3425, 0.09, 0.4222], ["La", 0.0699, 0.3525, 0.5849], ["O", 0.3277, 0.2224, 0.1217], ["La", 0.4599, 0.7454, 0.6059], ["O", 0.7473, 0.0817, 0.4159], ["O", 0.3277, 0.8409, 0.7194], ["O", 0.5136, 0.9188, 0.8973], ["O", 0.4196, 0.0726, 0.6911], ["O", 0.1807, 0.7274, 0.9213], ["La", 0.1829, 0.6983, 0.4009], ["La", 0.6448, 0.3005, 0.0344], ["Mg", 0.9401, 0.4181, 0.2926], ["La", 0.1253, 0.8261, 0.767], ["O", 0.7467, 0.979, 0.1127], ["La", 0.4597, 0.8958, 0.3383], ["O", 0.1869, 0.5039, 0.4877], ["Mg", 0.0607, 0.3454, 0.0941], ["O", 0.6032, 0.264, 0.4311], ["O", 0.5473, 0.1572, 0.9521], ["Mg", 0.3827, 0.9647, 0.8147], ["Mg", 0.0503, 0.5922, 0.9431], ["La", 0.7377, 0.6034, 0.7041], ["O", 0.8978, 0.9294, 0.5181], ["La", 0.8383, 0.8764, 0.7204], ["N", 0.733, 0.0433, 0.6768], ["O", 0.495, 0.653, 0.9932]]}, "structure_after_r2scan": {"lattice_angstrom": [[11.964, -0.057, -0.145], [-0.057, 12.043, 0.377], [-0.145, 0.377, 11.887]], "sites_fractional": [["O", 0.3669, 0.3763, 0.3968], ["O", 0.0041, 0.4224, 0.9488], ["O", 0.6999, 0.8789, 0.327], ["Mg", 0.4828, 0.4951, 0.7206], ["O", 0.1394, 0.5111, 0.7609], ["O", 0.21, 0.2542, 0.8558], ["Mg", 0.6824, 0.0539, 0.2527], ["Mg", 0.8325, 0.4463, 0.4991], ["La", 0.0774, 0.0938, 0.8296], ["O", 0.4775, 0.3668, 0.6297], ["La", 0.277, 0.9864, 0.5626], ["O", 0.2673, 0.0261, 0.9236], ["N", 0.9011, 0.3001, 0.4482], ["Mg", 0.3709, 0.3791, 0.0398], ["Mg", 0.5695, 0.5279, 0.9216], ["O", 0.5145, 0.6841, 0.3651], ["La", 0.4521, 0.6353, 0.1877], ["Mg", 0.2074, 0.415, 0.3532], ["O", 0.3597, 0.5742, 0.6361], ["O", 0.2632, 0.6771, 0.2102], ["La", 0.8833, 0.7988, 0.0111], ["La", 0.7058, 0.6618, 0.3904], ["La", 0.5708, 0.0971, 0.5626], ["Mg", 0.0055, 0.2224, 0.3464], ["N", 0.0018, 0.761, 0.351], ["N", 0.4353, 0.424, 0.8762], ["La", 0.4794, 0.2442, 0.2757], ["O", 0.3129, 0.8234, 0.4679], ["O", 0.5116, 0.4011, 0.1315], ["N", 0.0841, 0.7073, 0.6041], ["La", 0.1624, 0.8283, 0.0866], ["O", 0.9317, 0.6708, 0.8199], ["O", 0.9747, 0.2253, 0.7196], ["O", 0.9104, 0.4669, 0.6519], ["Mg", 0.0014, 0.589, 0.7044], ["N", 0.0224, 0.6722, 0.0904], ["La", 0.4418, 0.0073, 0.0655], ["N", 0.5182, 0.063, 0.2304], ["O", 0.2585, 0.2986, 0.6151], ["La", 0.2133, 0.1015, 0.2565], ["N", 0.2287, 0.4769, 0.0221], ["O", 0.7072, 0.4408, 0.8929], ["O", 0.8018, 0.1976, 0.9453], ["Mg", 0.7252, 0.9165, 0.4806], ["La", 0.3234, 0.5994, 0.8868], ["La", 0.3892, 0.2544, 0.7772], ["La", 0.8878, 0.1051, 0.5723], ["O", 0.9997, 0.9306, 0.1071], ["Mg", 0.9498, 0.767, 0.5129], ["O", 0.0947, 0.4633, 0.2443], ["Mg", 0.3402, 0.4358, 0.5482], ["O", 0.2835, 0.9444, 0.1933], ["La", 0.8706, 0.3504, 0.8362], ["Mg", 0.7534, 0.239, 0.3659], ["O", 0.1179, 0.0183, 0.6676], ["O", 0.0901, 0.1884, 0.0574], ["Mg", 0.6731, 0.8457, 0.1688], ["Mg", 0.1561, 0.3997, 0.8857], ["N", 0.5619, 0.6447, 0.7657], ["O", 0.0224, 0.0733, 0.3069], ["Mg", 0.1594, 0.5716, 0.1391], ["Mg", 0.2361, 0.1714, 0.9979], ["La", 0.679, 0.0349, 0.8894], ["La", 0.9115, 0.9152, 0.2911], ["O", 0.7215, 0.213, 0.204], ["O", 0.9659, 0.9232, 0.8401], ["O", 0.8575, 0.5394, 0.3455], ["O", 0.7922, 0.736, 0.1798], ["Mg", 0.9305, 0.6547, 0.2372], ["O", 0.953, 0.2948, 0.2006], ["La", 0.9075, 0.1353, 0.1076], ["Mg", 0.5667, 0.7669, 0.8937], ["O", 0.5604, 0.91, 0.5232], ["O", 0.7802, 0.7379, 0.5619], ["Mg", 0.5729, 0.395, 0.5049], ["O", 0.151, 0.265, 0.401], ["N", 0.6821, 0.5136, 0.5355], ["O", 0.511, 0.8234, 0.1555], ["Mg", 0.2978, 0.2387, 0.4736], ["Mg", 0.2009, 0.5862, 0.6282], ["O", 0.7215, 0.8304, 0.8881], ["N", 0.3501, 0.0987, 0.4136], ["La", 0.0731, 0.3455, 0.5872], ["O", 0.3356, 0.2175, 0.1157], ["La", 0.4586, 0.747, 0.6081], ["O", 0.7478, 0.0786, 0.4206], ["O", 0.3258, 0.8407, 0.7188], ["O", 0.5085, 0.9186, 0.9005], ["O", 0.4155, 0.0741, 0.6862], ["O", 0.1776, 0.7257, 0.9159], ["La", 0.1789, 0.7004, 0.3976], ["La", 0.6378, 0.2934, 0.0307], ["Mg", 0.9421, 0.4192, 0.2959], ["La", 0.1194, 0.8216, 0.7525], ["O", 0.7504, 0.9841, 0.1079], ["La", 0.4603, 0.8986, 0.3351], ["O", 0.1883, 0.5042, 0.4883], ["Mg", 0.0718, 0.3587, 0.1008], ["O", 0.6074, 0.2628, 0.4343], ["O", 0.5399, 0.1587, 0.9359], ["Mg", 0.3777, 0.9629, 0.8122], ["Mg", 0.0368, 0.5968, 0.9417], ["La", 0.7355, 0.5862, 0.7015], ["O", 0.896, 0.9211, 0.5275], ["La", 0.8207, 0.8578, 0.7243], ["N", 0.734, 0.0393, 0.6859], ["O", 0.4931, 0.6483, 0.9957]]}, "run_times": ["r²SCAN and HSE06 on the channel's crystal in our DFT code (4 atoms): 11 s on 16 vCPUs (Intel Xeon).", "melt, quench and vibrations of the glass with PET-MAD, 6 runs (107 atoms): 870 to 926 s each on 4 vCPUs (Intel Xeon).", "r²SCAN relaxation of the glass in our DFT code, 6 runs (107 atoms): 137 to 635 s each on 16 vCPUs (AMD EPYC, Intel Xeon).", "levels of the glass in our DFT code, once with HSE06 and twice with dielectric-dependent PBE0, 6 runs (107 atoms): 282 to 725 s each on 16 vCPUs (AMD EPYC, Intel Xeon).", "melt and quench of the insulator on the channel with PET-MAD, 10 runs (287 atoms): 1,239 to 2,143 s each on 16 vCPUs (AMD EPYC).", "r²SCAN relaxation of the stack in our DFT code, 10 runs (377 atoms): 471 to 1,457 s each on 16 vCPUs (AMD EPYC, Intel Xeon)."]}